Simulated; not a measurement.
{"formula": "SbO(PO4)", "space_group": "C2/c", "property": "surface energy and band edges", "of": {"face": "(1 1 0)", "termination": "O, with P at 1.43 Å beneath it as cut"}, "method": {"name": "r²SCAN on a slab, with HSE06 for the band edges that are marked so", "program": "dft", "known_error": "In our tests on ten faces, ionisation energies were on average 0.4 eV off in HSE06 and 0.8 in r²SCAN, and up to 1.1 and 1.7 too low (MgO), and seven faces' affinities 0.3 and 0.4 eV off on average, and up to 0.9 and 1.2; the surface energy is untested."}, "notes": ["The band edges are the crystal's own, and leave out the face's states in the gap.", "The cut isn't flat, but goes round some atoms.", "The cut breaks 5.6 Sb–O (2.00 Å) bonds per nm², for the two new faces together.", "The slab is bare and stoichiometric. A learned potential (PET-OMat) chose its cut and starting positions, from which r²SCAN relaxed it, with its middle held. A reconstruction may have been missed.", "The values leave out spin–orbit coupling.", "The remaining notes are on the crystal's structure and ground state.", "The gap in r²SCAN is typically 20 to 30% too narrow, by our tests."], "caution": "The crystal's structure or ground state is in some doubt; see the notes after the results.", "structure": {"cell": {"a": 6.794, "b": 8.089, "c": 7.06, "beta": 115.98}, "sites": [["Sb", "4a", 0, 0, 0], ["P", "4e", 0, 0.3323, 0.25], ["O", "4e", 0, 0.9097, 0.25], ["O", "8f", 0.0903, 0.2234, 0.1271], ["O", "8f", 0.1837, 0.4425, 0.4033]], "relaxed_in": "r²SCAN", "starting_structure": "a measured one from the Crystallography Open Database", "slab": {"atoms": 70, "thickness_A": 24.4, "surface_cell": {"a": 5.28, "b": 7.06, "gamma": 106.4}}}, "values": {"surface_energy_J_per_m2": 1.02, "ionisation_energy_eV": 11.23, "electron_affinity_eV": 7.53, "ionisation_energy_hse06_eV": 12.21, "electron_affinity_hse06_eV": 7.37, "gap_at_face_eV": 1.81, "filled_surface_states_above_valence_top_eV": 1.89, "tensile_surface_stress_averaged_over_directions_N_per_m": 0.9, "outer_atoms_move_out_from_slab_middle_A": {"O": 0.04}}, "ground_state": {"method": "r²SCAN", "program": "dft", "energy_above_hull_meV_per_atom": 0, "magnetic_order": "none"}, "notes_on_the_results": {"notes": ["The remaining notes are on the crystal's structure and ground state.", "Learned potentials relaxed some other structures of this formula and put them higher, and DFT didn't calculate them, so one may still be lower."]}, "run_times": {"this_property": ["The learned potential PET-OMat, first guess at the structure, which DFT may not use (14 atoms): 8 s on 4 vCPUs (Intel Xeon).", "The learned potential PET-OMat, screening and relaxations of candidate slabs, 3 runs (at most 128 atoms): from 2.6 min (1 face) to 12 min (13 faces) on 16 vCPUs (AMD EPYC), summing to 18 min.", "r²SCAN relaxation in a fixed cell, 6 runs (cell with vacuum): from 32 s (42 atoms, 12 k-points, 7 steps) to 2.4 min (140 atoms, 6 k-points, 8 steps) on 16 vCPUs (Intel Xeon), summing to 8.5 min.", "r²SCAN single point, 13 runs: from 13 s (56 atoms, 4 k-points, cell with vacuum) to 5.6 min (70 atoms, 88 k-points, cell with vacuum) on 16 vCPUs, summing to 12 min.", "r²SCAN single point, 3 runs: from 19 s (14 atoms, 60 k-points) to 23 s (14 atoms, 72 k-points) on 4 vCPUs (Intel Xeon), summing to 64 s.", "r²SCAN single point with band energies, 3 runs (cell with vacuum): from 71 s (70 atoms, 12 k-points, bands at 29 k-points) to 2.6 min (140 atoms, 6 k-points, bands at 17 k-points) on 16 vCPUs (Intel Xeon), summing to 6.2 min.", "r²SCAN single point with band energies (14 atoms, 45 k-points, bands at 1 k-point): 10 s on 4 vCPUs (Intel Xeon).", "HSE06 single point with band energies (14 atoms, 45 k-points, bands at 2 k-points): 16 s on 16 vCPUs (Intel Xeon).", "HSE06 single point, 3 runs (cell with vacuum): from 46 s (42 atoms, 6 k-points) to 3.5 min (84 atoms, 4 k-points) on 16 vCPUs (Intel Xeon), summing to 5.4 min.", "Together these used 13 vCPU-hours.", "These runs were for 4 cuts of its faces together."]}}